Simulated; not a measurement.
{"formula": "Sr2AuGe3", "space_group": "Fmmm", "property": "Bader charges", "method": {"name": "r²SCAN, with Bader's analysis of the density", "program": "our DFT code", "known_error": "In our tests on over 100 crystals, our DFT code's and VASP's mean charges of an element differed by 0.01 e in the median, and by about 0.3 e at most, in perchlorates, where our DFT code's match a calculation with all the electrons."}, "notes": ["A Bader charge is not an oxidation state: in a salt it's usually smaller, and in an alloy it also counts how the atoms share the space.", "Our own script averages the atoms' charges, and gives any maximum of the density on a bond between two like atoms of a non-metal or metalloid to those atoms.", "Electrons between the atoms, as in an electride, count as an atom's unless the density has a maximum there.", "The values leave out spin–orbit coupling."], "values": {"mean_charges_e": {"Sr": 1.42, "Au": -1.04, "Ge": -0.6}, "mean_basin_volumes_Å3": {"Sr": 19.8, "Au": 30.4, "Ge": 26.7}}, "structure": {"cell": {"a": 8.652, "b": 9.282, "c": 14.965}, "sites": [["Sr", "8f", 0.25, 0.25, 0.25], ["Sr", "8h", 0, 0.2482, 0], ["Au", "8i", 0, 0, 0.3336], ["Ge", "8i", 0, 0, 0.1651], ["Ge", "16n", 0.2483, 0, 0.0824]], "relaxed_in": "r²SCAN", "starting_structure": "a calculated one, made by putting other elements into a structure from the Materials Project or the Crystallography Open Database and relaxing it with the learned potential PET-OMat"}, "ground_state": {"method": "r²SCAN", "program": "our DFT code", "energy_above_hull_meV_per_atom": 0, "magnetic_order": "none"}, "run_times": {"this_property": ["Our DFT code, r²SCAN single point with Bader charges (12 atoms, 288 k-points): 14 s on 16 vCPUs (AMD EPYC)."]}}